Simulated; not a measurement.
{"fragment": "cyclo[C(CH2CH3)CH2CH2CH2CH2]", "formula": "C7H13", "face": "Mo(110)", "about": "Part of a network of reactions for the thermal atomic layer deposition of Mo on itself. The slab was cut from the crystal at rev-vdW-DF2's lattice (a = 3.149 Å), and is 6.7 Å thick, with its lowest 50% of atoms held. In rev-vdW-DF2's tests of this slab with Cl, CO and an adatom, a finer k-mesh than the energies' moved an energy of adsorption by up to 0.03 eV (1.5%), a wider cell (where the site was the same) by 0.02 eV (0.8%), and more held layers by 0.02 eV (0.9%), where the percentages are of those energies' mean size. ", "method": "Plane-wave PAW DFT. rev-vdW-DF2 made the structures and vibrations, from starts that learned potentials proposed, and r²SCAN+rVV10, optB88-vdW and RPBE are single points on those structures. optB88-vdW is close kin to rev-vdW-DF2, so their agreement shows little, and RPBE has no dispersion, so it binds large fragments too weakly. A star marks what is adsorbed. Each fragment is alone in its cell on a clean face, where a film that grows is crowded and rough. Energies are electronic, with no zero-point energy unless they say so. The slab is Mo64, with its lowest 32 atoms held, in a cell of 1.12 nm² by 25 Å, with a dipole correction. Its k-mesh is 2×2 shifted for structures and 3×3 for energies, which are extrapolated from a Gaussian smearing of 0.2 eV. Each energy had a search for lower electronic states. rev-vdW-DF2's also tested for a magnet, and the other methods have spin only where it found one. Free molecules and solids were relaxed in rev-vdW-DF2 too, in cells and meshes of their own, and each method has one cutoff for them and the slab. Atoms count as bonded within 1.22 times the sum of their covalent radii plus 0.1 Å, and hollows of different stacking aren't told apart. Wavenumbers are with the slab held still, so by the reduced mass the stretch of a bond to one of its atoms is too low, by up to about half where that atom is much the lighter.", "search": "The learned potential PET-MAD relaxed 112 starts, which were made by docking it at random sites. It then tried 96 changes to the lowest. Another learned potential relaxed 144 more starts. DFT relaxed 5 of the proposed structures.", "known_errors": ["Against 9 binding energies of H, O and small molecules on Ru, Rh and Ir, derived from measurements, the mean absolute error was 0.33 eV (29% of the mean size) in rev-vdW-DF2, 0.49 (43%) in r²SCAN+rVV10, 0.33 (29%) in optB88-vdW and 0.29 (25%) in RPBE. In rev-vdW-DF2, all of them were too strong. RPBE's error is mostly that of NH₃ and two alkanes, which it binds too weakly or not at all. In rev-vdW-DF2, 7 differences between them of over 0.2 eV (0.61 on average) were 25% off, and 100% had the right sign. So rev-vdW-DF2 missed our pass mark (0.2 eV and 25%, with differences under 50% off and 85% right in sign). Trends between faces are barely tested. No measured case had a halogen, a precursor or a large ligand, or was on Mo or a compound.", "A random 75 early fragments were searched again, about three times as hard and from another seed. In rev-vdW-DF2 that found a state over 0.1 eV lower (3% of a mean formation energy) in 6 of them, by at most 0.8 eV. The larger ones among them had had about 50 to 65 starts on PET-MAD, where later ones have 112."], "first_starts_that_became_something_else_on_PET-MAD": {"cyclo[C(CH2CH3)CH2CH2CH2CH]* + H*": 10}, "formation_energy_eV": {"reaction": "7 CH4(g) → cyclo[C(CH2CH3)CH2CH2CH2CH2]* + 7.5 H2(g)", "rev-vdW-DF2": 4.3, "r²SCAN+rVV10": 4.78, "optB88-vdW": 4.37, "RPBE": 6.92, "range": "2.62 eV, 51% of their mean size (0.48 eV without RPBE)", "signs": "agree"}, "in_rev-vdW-DF2": {"bonded": "C to 1 Mo (×3); H to 1 Mo (×3)", "bonds_to_the_slab_Å": {"C5–Mo(s)": [2.69], "H7–Mo(s)": [2.09], "C8–Mo(s)": [2.36], "H10–Mo(s)": [2.11], "C18–Mo(s)": [2.49], "H19–Mo(s)": [1.95]}, "own_bonds_Å": {"C1–C5": 1.54, "C5–C8": 1.53, "C8–C9": 1.55, "C9–C12": 1.53, "C12–C15": 1.53, "C8–C18": 1.51, "C15–C18": 1.54, "C18–H19": 1.2}, "bader_charge_e": -0.45, "bader_charges_e": {"C1": 0.03, "C5": -0.01, "C8": -0.27, "C9": -0.02, "C12": 0.04, "C15": 0.04, "C18": -0.06}, "work_function_eV": {"clean": 4.84, "with_it": 3.72}, "d_band_centre_of_the_bonded_atoms_when_clean_eV": -0.21, "largest_move_of_a_slab_atom_Å": 0.15, "wavenumbers_cm-1": "56 64 77 111 131 156 193 211 224 304 336 361 499 542 591 684 767 798 810 832 901 908 928 982 1012 1019 1025 1067 1102 1139 1150 1190 1207 1216 1252 1258 1271 1289 1304 1352 1395 1424 1437 1440 1455 1479 1553 1911 2514 2518 2734 2900 2906 2935 2939 2978 2990 2994 3006 3014", "poses_and_their_eV_above_it_on_the_structures_mesh": [["C to 1 Mo (×3); H to 1 Mo (×3)", 0.0], ["C to 1 Mo (×3); H to 1 Mo (×3); C to 2 Mo", 0.0], ["C to 1 Mo (×3); H to 1 Mo (×3); C to 2 Mo", 0.08], ["C to 1 Mo (×2); H to 1 Mo (×3); C to 2 Mo", 0.08]], "structure_Å": "C1 0.00 0.00 4.09; H2 -0.61 -0.62 4.77; H3 -0.19 1.06 4.33; H4 1.06 -0.20 4.29; C5 -0.37 -0.28 2.63; H6 -1.39 0.10 2.45; H7 0.36 0.39 2.06; C8 -0.29 -1.74 2.18; C9 -1.47 -2.56 2.74; H10 -2.40 -2.69 2.09; H11 -1.90 -2.02 3.61; C12 -0.91 -3.92 3.16; H13 -1.49 -4.39 3.96; H14 -0.94 -4.64 2.31; C15 0.54 -3.63 3.54; H16 1.19 -4.51 3.46; H17 0.59 -3.26 4.58; C18 0.97 -2.48 2.61; H19 1.59 -3.02 1.75; H20 1.74 -1.82 3.04; Mo(s) -0.07 0.33 0.02; Mo(s) 0.77 -2.29 0.14; Mo(s) -1.93 -2.29 0.07"}, "run_times": ["a search for a fragment's poses with the learned potential PET-MAD (84 atoms): 541 s on 16 vCPUs (AMD EPYC).", "relaxations with a learned potential, and not DFT (84 atoms): 53 s on one shared H100.", "rev-vdW-DF2 relaxation of a slab, 6 runs (64 to 84 atoms): 29 to 345 s each on 16 vCPUs (AMD EPYC, Intel Xeon).", "rev-vdW-DF2 single point on a slab, with a search for lower electronic states, 4 runs (64 to 84 atoms): 20 to 605 s each on 16 vCPUs (AMD EPYC, Intel Xeon).", "r²SCAN+rVV10 single point on a slab, with a search for lower electronic states, 2 runs (64 to 84 atoms): 165 to 166 s each on 16 vCPUs (AMD EPYC).", "optB88-vdW single point on a slab, with a search for lower electronic states, 2 runs (64 to 84 atoms): 41 to 59 s each on 16 vCPUs (AMD EPYC).", "RPBE single point on a slab, with a search for lower electronic states, 2 runs (64 to 84 atoms): 45 s each on 16 vCPUs (AMD EPYC).", "rev-vdW-DF2 force constants of an adsorbate by finite differences in the DFT code, 4 runs (84 atoms): 436 to 1,179 s each on 16 vCPUs (AMD EPYC, Intel Xeon)."]}